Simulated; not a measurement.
{"formula": "SrMg4Sn3", "space_group": "P4/mmm", "property": "Mössbauer parameters", "of": {"nucleus": "119Sn"}, "method": {"name": "r²SCAN", "program": "dft", "known_error": "In our tests its isomer shifts missed 27 measured ones by 0.12 mm/s on average, and its splittings were typically a quarter off, and too large for tin(II)."}, "notes": ["The parameters are for atoms at rest. Velocities are for the γ ray of 23.87 keV. The splitting has the sign of eQVzz, for the excited level's tabulated quadrupole moment Q of −132 mb (Stone, IAEA, INDC(NDS)-0833, 2021). A site's number counts its element's sites in the structure's order.", "The isomer shift is against CaSnO₃ or SnO₂, from the density at the nucleus by a straight line that is fitted to the measured shifts of 27 sites. How well it ranks similar crystals hasn't been tested.", "Spin–orbit coupling is left out, which can move the gradients at and beside Sn. In our tests it moved some heavy elements' by next to nothing, and Bi's in Bi₂Se₃ by over half."], "structure": {"cell": {"a": 4.8, "c": 9.458}, "sites": [["Sr", "1a", 0, 0, 0], ["Mg", "4i", 0, 0.5, 0.3208], ["Sn", "1b", 0, 0, 0.5], ["Sn", "2h", 0.5, 0.5, 0.1512]], "relaxed_in": "r²SCAN", "starting_structure": "a calculated one from the Open Quantum Materials Database"}, "values": {"sites": {"Sn1": {"isomer_shift_mm_per_s": 1.78, "quadrupole_splitting_mm_per_s": -0.18, "Vzz_1e21_V_per_m2": 2.2, "asymmetry": 0, "Vzz_axis": "along c"}, "Sn2": {"isomer_shift_mm_per_s": 1.79, "quadrupole_splitting_mm_per_s": -1.42, "Vzz_1e21_V_per_m2": 17.1, "asymmetry": 0, "Vzz_axis": "along c (towards a neighbouring Sn)"}}, "mean_isomer_shift_mm_per_s": 1.79}, "ground_state": {"method": "r²SCAN", "program": "dft", "energy_above_hull_meV_per_atom": 3, "magnetic_order": "none"}, "notes_on_the_results": {"notes": ["By Löwdin's projections, Sn1's valence shell holds 1.70 s and 4.56 p electrons, of which the p orbital along the axis of Vzz holds 1.48 electrons, and the two across it 1.54 each on average; Sn2's valence shell holds 1.50 s and 3.83 p electrons, of which the p orbital along the axis of Vzz holds 1.04 electrons, and the two across it 1.39 each on average. These counts move charge from anions to cations, so they compare only between sites with like neighbours, and to about 0.03 electron. In our tests such counts followed large changes of a gradient, but not always those of about 10%. In a few test crystals an s electron was worth about +3.6 mm/s of shift, and a p electron −0.4."]}, "run_times": {"this_property": ["r²SCAN single point with electric field gradients (8 atoms, 1,728 k-points): 11 s on 16 vCPUs (AMD EPYC).", "r²SCAN single point with electric field gradients (8 atoms, 968 k-points): 14 s on 4 vCPUs (AMD EPYC).", "r²SCAN single point (8 atoms, 432 k-points): 17 s on 4 vCPUs (AMD EPYC).", "Together these used 5.0 vCPU-minutes."]}}